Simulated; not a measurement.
{"formula": "K2LiAsI6", "space_group": "R-3", "property": "electric field gradients and quadrupole couplings", "method": {"name": "r²SCAN+rVV10", "program": "dft", "known_error": "In our tests on 74 crystals, 83 quadrupole couplings of various elements lay typically 10% from the measured ones, and within 25% four times in five, though small ones can be far off."}, "notes": ["The gradients are for atoms at rest. Vzz is the tensor's principal value of largest size. A coupling is the size of eQVzz/h, for the isotope's tabulated quadrupole moment Q (Stone, IAEA, INDC(NDS)-0833, 2021).", "Spin–orbit coupling is left out, which can move the gradients at and beside I. In our tests it moved some heavy elements' by next to nothing, and Bi's in Bi₂Se₃ by over half.", "The remaining notes are on the crystal's structure and ground state.", "The gap of a halide in r²SCAN+rVV10 is typically 25 to 35% too narrow, by our tests.", "With spin–orbit coupling a gap in r²SCAN+rVV10 is usually too narrow, so it needn't be nearer the real one than the gap without."], "structure": {"cell": {"a": 8.179, "c": 19.044}, "sites": [["K", "6c", 0, 0, 0.2414], ["Li", "3a", 0, 0, 0], ["As", "3b", 0, 0, 0.5], ["I", "18f", 0.012, 0.4275, 0.2518]], "relaxed_in": "r²SCAN+rVV10", "starting_structure": "a calculated one from the Alexandria database"}, "values": {"sites": {"K": {"Vzz_1e21_V_per_m2": 1.03, "asymmetry": 0.0, "isotope": "39K", "quadrupole_coupling_size_MHz": 1.5, "highest_NQR_line_MHz": 0.752}, "Li": {"Vzz_1e21_V_per_m2": 0.01, "asymmetry": 0.0, "isotope": "7Li", "quadrupole_coupling_size_MHz": 0.0098, "highest_NQR_line_MHz": 0.0049}, "As": {"Vzz_1e21_V_per_m2": -0.37, "asymmetry": 0.0, "isotope": "75As", "quadrupole_coupling_size_MHz": 2.8, "highest_NQR_line_MHz": 1.4}, "I": {"Vzz_1e21_V_per_m2": 48.6, "asymmetry": 0.02, "Vzz_axis": "towards a neighbouring As", "isotope": "127I", "quadrupole_coupling_size_MHz": 808, "highest_NQR_line_MHz": 242}}}, "ground_state": {"method": "r²SCAN+rVV10", "program": "dft", "energy_above_hull_meV_per_atom": 43, "magnetic_order": "none"}, "notes_on_the_results": {"notes": ["Among the atoms of I, Vzz lies along 3 different directions.", "By Löwdin's projections, I's p orbital along the axis of Vzz holds 1.56 electrons, and the two across it 1.93 each on average. These counts move charge from anions to cations, so they compare only between sites with like neighbours, and to about 0.03 electron. In our tests such counts followed large changes of a gradient, but not always those of about 10%.", "The remaining notes are on the crystal's structure and ground state.", "The crystal's relaxation began in space group R3 with 10 atoms in the primitive cell, and ended within 0.03 Å of the higher symmetry of space group R-3."]}, "run_times": {"this_property": ["r²SCAN+rVV10 single point with electric field gradients (10 atoms, 5×5×5 k-mesh): 55 s on 4 vCPUs (Intel Xeon).", "r²SCAN+rVV10 single point (10 atoms, 5×5×5 k-mesh): 66 s on 4 vCPUs (Intel Xeon).", "Together these used 8.1 vCPU-minutes."]}}